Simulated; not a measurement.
{"formula": "PbHSe", "space_group": "P2_1/c", "property": "refractive index and optical absorption", "method": {"name": "r²SCAN+rVV10 by independent particles, moved to HSE06's gap, without excitons, local fields, phonons or spin–orbit coupling", "program": "dft", "known_error": "In our tests on 54 crystals with direct gaps over 1.2 eV, it missed the refractive index measured below the gap by 3% on average, while Abbe numbers were about a quarter too high, and absorption near the edge was often only half the measured."}, "notes": ["Local fields would lower the index and the absorption most for light polarised perpendicular to its layers. In our tests on four layered semiconductors, that index less the one within the layers was 0.2 to 0.6 too high, so a large birefringence may be half the real one, and a small one many times too small or of the wrong sign. If p, d or f levels of Pb form a band edge, spin–orbit coupling mixes them, which can shrink the spread between polarisations.", "The onsets share the error of HSE06's gap. In our tests on 56 compounds of Tl, Pb or Bi, HSE06 without spin–orbit coupling missed the measured gap by 0.5 eV on average, and was usually too wide.", "Coordinates of k are in the reciprocal axes of the conventional cell.", "The remaining notes are on the crystal's structure and ground state.", "Without spin–orbit coupling, the gap in r²SCAN+rVV10 of a compound of Pb, Bi or Po can be far wider than the real one, as it is in PbTe and Bi₂Te₃.", "With spin–orbit coupling a gap in r²SCAN+rVV10 is usually too narrow, so it needn't be nearer the real one than the gap without."], "caution": "Some of these results are doubtful; see the notes after them.", "structure": {"cell": {"a": 8.574, "b": 4.354, "c": 8.711, "beta": 90.17}, "sites": [["Pb", "4e", 0.1662, 0.2488, 0.3748], ["H", "4e", 0.4685, 0.5422, 0.5211], ["Se", "4e", 0.1598, 0.7495, 0.1251]], "relaxed_in": "r²SCAN+rVV10", "starting_structure": "a calculated one from the Alexandria database"}, "values": {"refractive_index_at_long_wavelengths": 3.02, "electronic_permittivity": 9.31, "refractive_index_at_589_nm": 3.84, "refractive_index_at_589_nm_by_polarisation": {"along a": 2.65, "along c": 4.42, "along b": 4.44}, "birefringence_at_long_wavelengths": 0.912, "birefringence_at_589_nm": 1.785, "abbe_number": null, "onset_of_direct_absorption_at_1_per_μm_eV": 1.83, "onset_above_band_gap_eV": 0.02, "onset_of_direct_absorption_at_10_per_μm_eV": 2.29, "direct_absorption_at_589_nm_per_μm": 6.8, "efficiency_of_an_ideal_solar_cell_0.5_μm_thick_by_direct_absorption_percent": 26.2}, "ground_state": {"method": "r²SCAN+rVV10", "program": "dft", "energy_above_hull_meV_per_atom": 85, "magnetic_order": "none"}, "notes_on_the_results": {"notes": ["Every transition is moved up by 0.23 eV, which makes the least direct gap 1.82 eV, as in HSE06. That is also its band gap.", "The transition across r²SCAN+rVV10's least direct gap, at a point near k = (0.36, 0, 0.15), is allowed: its Kane energy 2|p|²/m is 2.59 eV, as a mean over polarisations.", "Some polarisation reaches 1 per μm at 1.82 eV, and at 2.26 eV all of them do, a spread of 0.44 eV. The first polarisation lies along c and the last along a, 89° apart.", "Up to 9 eV, the mean ε₂, smoothed by 0.1 eV, has peaks of 19 at 2.7 eV, 10 at 5.6 eV, 2.5 at 7.7 eV and 3.4 at 8.8 eV.", "Light of 589 nm lies above the direct gap, so the index there is the real part of a complex one, which we haven't tested and which can change fast with the wavelength. The mean index rises by 0.8388 from 656 to 486 nm, for an Abbe number of 3.4, which doesn't count, since the crystal absorbs at or near those wavelengths.", "The mean indices, the absorption, its onsets and the efficiency are from n and k averaged over the three principal polarisations, whose permittivities are the eigenvalues of the complex tensor. The electronic permittivity is the mean of those eigenvalues in the static limit, and so needn't be the mean index squared. At 589 nm the three polarisations have indices of 2.65, 4.42 and 4.44, and coefficients 4πk/λ of 0.02, 10 and 10 per μm. The onsets that are given for single polarisations are for linear ones, which needn't be these. Where the polarisations differ much, a real film or powder can be far from their mean, depending on its grains' size and orientation.", "Sunlight (AM1.5G) offers 19.2 mA/cm² above the band gap of 1.82 eV, of which a film 500 nm thick on a mirror, with no reflection at its front, absorbs 18.8. With only the radiative loss of a perfect absorber with that gap, a film's efficiency would be 26.2%.", "Spin–orbit coupling, which is left out, narrows the least direct gap by 0.47 eV, and may move the onsets by as much. The absorption at 589 nm could then be much stronger. A solar cell's efficiency could be far from this one."]}, "run_times": {"this_property": ["HSE06 single point with band energies (12 atoms, 36 k-points, bands at 8 k-points): 33 s on 16 vCPUs (Intel Xeon).", "r²SCAN+rVV10 single point with independent-particle optics (12 atoms, 60 k-points, 30-point k-mesh for the optics, 121 bands, k·p interpolation between the k-points): 2.4 min on 4 vCPUs (Intel Xeon).", "r²SCAN+rVV10 single point with independent-particle optics (12 atoms, 60 k-points, 1 k-point for the optics, 22 empty bands): 60 s on 4 vCPUs (Intel Xeon).", "Together these used 22 vCPU-minutes."]}}